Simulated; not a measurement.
{"formula": "CaSbO2At", "space_group": "Cmcm", "property": "electric field gradients and quadrupole couplings", "method": {"name": "r²SCAN", "program": "dft", "known_error": "In our tests on 74 crystals, 83 quadrupole couplings of various elements lay typically 10% from the measured ones, and within 25% four times in five, though small ones can be far off."}, "notes": ["The gradients are for atoms at rest. Vzz is the tensor's principal value of largest size. A coupling is the size of eQVzz/h, for the isotope's tabulated quadrupole moment Q (Stone, IAEA, INDC(NDS)-0833, 2021).", "Spin–orbit coupling is left out, which can move the gradients at and beside Sb and At. In our tests it moved some heavy elements' by next to nothing, and Bi's in Bi₂Se₃ by over half.", "We haven't compared a gradient at At with measurement, so the known error doesn't cover it.", "The remaining notes are on the crystal's structure and ground state.", "Nearly all the compounds of At from which the hull is built are copies of like elements' compounds, so a missing competing phase is likelier than usual.", "Spin–orbit coupling, left out unless a result names it, is strong in At. In our r²SCAN tests it raised four astatides' formation energies by 0.2 eV per At atom, lowered KAtF₄'s by as much, and narrowed the astatides' gaps by up to 0.9 eV.", "The gap in r²SCAN is typically 20 to 30% too narrow, by our tests.", "With spin–orbit coupling a gap in r²SCAN is usually too narrow, so it needn't be nearer the real one than the gap without."], "caution": "Some of these results are doubtful; see the notes after them.", "values": {"sites": {"Ca": {"Vzz_1e21_V_per_m2": 2.32, "asymmetry": 0.28, "isotope": "43Ca", "quadrupole_coupling_size_MHz": 2.29, "highest_NQR_line_MHz": 0.487}, "Sb": {"Vzz_1e21_V_per_m2": -23.0, "asymmetry": 0.16, "Vzz_axis": "along b", "isotope": "121Sb", "quadrupole_coupling_size_MHz": 303, "highest_NQR_line_MHz": 90.3}, "O": {"Vzz_1e21_V_per_m2": 5.38, "asymmetry": 0.9, "isotope": "17O", "quadrupole_coupling_size_MHz": 3.33, "highest_NQR_line_MHz": 0.895}, "At": {"Vzz_1e21_V_per_m2": 25.7, "asymmetry": 0.32}}}, "structure": {"cell": {"a": 5.716, "b": 13.608, "c": 5.517}, "sites": [["Ca", "4c", 0, 0.0855, 0.25], ["Sb", "4c", 0, 0.4299, 0.25], ["O", "8e", 0.2724, 0, 0], ["At", "4c", 0, 0.7608, 0.25]], "relaxed_in": "r²SCAN", "starting_structure": "a guess, made by putting other elements into another crystal's structure, with its cell estimated from like compounds, by learned potentials and a fit to DFT's volumes"}, "ground_state": {"method": "r²SCAN", "program": "dft", "energy_above_hull_meV_per_atom": 0, "magnetic_order": "none"}, "notes_on_the_results": {"notes": ["By Löwdin's projections, Sb's p orbital along the axis of Vzz holds 0.84 electrons, and the two across it 0.56 each on average. These counts move charge from anions to cations, so they compare only between sites with like neighbours, and to about 0.03 electron. In our tests such counts followed large changes of a gradient, but not always those of about 10%.", "Where the asymmetry is near 1, Vzz's sign and axis say little."]}, "run_times": {"this_property": ["r²SCAN single point with electric field gradients (10 atoms, 200 k-points): 24 s on 4 vCPUs (Intel Xeon).", "r²SCAN single point (10 atoms, 200 k-points): 33 s on 4 vCPUs (Intel Xeon).", "Together these used 3.8 vCPU-minutes."]}}